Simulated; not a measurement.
{"what": "Modifying a surface, as before an etch: added Br, on bare Al(110)", "coverage": "6 Br atoms in the cell, which is 6.7 per nm², or 3/4 for each (1×1) cell of the unreconstructed face", "series": "The coverage changes, through 1, 2, 4, 6, 8, 12 and 16 in the cell.", "method": "Plane-wave PAW DFT in our DFT code, with a smooth cutoff centred on 570 eV, a shifted 3×4 mesh, a dipole correction, and Gaussian smearing of 0.2 eV, extrapolated to zero. Slabs and gases were relaxed in r²SCAN+rVV10. RPBE and rev-vdW-DF2 are single points on the r²SCAN+rVV10 structures and lattice, and of those only rev-vdW-DF2 has dispersion. The cell keeps the untreated lattice, so a modified layer can be strained. Energies have no zero-point, thermal or spin–orbit terms, and none is a barrier. Each slab's energy had a search for lower electronic states, spin-polarised ones included. Each gas is the lowest of a few shapes, in each functional's own lowest spin, which needn't be the measured ground state.", "starting_surface": "Al₆₄, over 90.0 Å². The slab was cut from the bulk crystal, with 8 atomic layers. The lowest 3 are held at the bulk's places.", "search": "Basin hopping with short anneals, on the learned potentials PET-MAD-XS and PET-MAD-S (1.6), which have no spin, tried 6,668 structures, with the added atoms on the surface, in its bonds and beneath it. From the lowest, 200 more were tried on another learned potential. The lowest structures at a lower coverage (repeated at other sites) and with other added elements were also tried here, first on a learned potential. The surface's own atoms could move, but none was added or lost. A structure didn't count if a molecule had come off, if two like added atoms had bonded, if one lay among the held atoms, or if it stood over 6 Å above the starting top. DFT calculated 20 of them and relaxed 10, with PET-MAD-S choosing the optimiser's steps. DFT ranked them without spin, apart from the few that had a search for lower states. The lowest in this cell needn't be the real surface's form, nor one that it can reach.", "known_errors": "This kind's check against measurements passed for structures, and missed for energies and levels. In r²SCAN+rVV10, 25 bond lengths of adatoms on metals, Si and Ge were off by a mean 1.3% (0.03 Å), and the commonest site was right in all 30 layers, though for I on Ni(100) the lowest structure was a rebuilt one, and not the measured overlayer. It overbound H, O, Cl and I on metals by a mean 12% of the bond to the free atom (0.41 eV in 14 cases, against a mark of 8%), and by 28% in the four with a halogen. On those 14, rev-vdW-DF2 erred by 12% and RPBE by 5%. They take the lowest calculated coverage, which can be below the measured one. In r²SCAN+rVV10, eight changes of a work function, ionisation energy or electron affinity were off by a mean 38% (0.51 eV, against a mark of 25%), and 11 of 12 measured signs were right. The largest error was 87% (2.6 eV), for O on diamond, where the search found a rebuilt layer that the real surface needn't have. Against nine measured enthalpies of reactions among main-group gases, the bare electronic energies were off by a mean 2% (0.16 eV) in r²SCAN+rVV10, 8% in RPBE, 5% in rev-vdW-DF2 and 2% in HSE06. Against four of tungsten's fluorides, which also lack spin–orbit coupling, r²SCAN+rVV10 overbound by a mean 7% (0.9 eV). Removal energies haven't been checked against measurements, and aren't etch rates. They can jump by several eV between coverages, with how well the hole heals. Of about 1,600 whose remaining atoms another calculation also reached, a fifth were over 10% lower with the rest in its lowest known form. RPBE's removal energies can be far below the others'. In one test each on Si, TiN and HfO₂, relaxing the slabs in RPBE at its own volume raised them by 1, 5 and 19% (up to 0.65 eV), which closed under a fifth of that difference. A second search, twice as hard and from another seed, ended over 0.05 eV a cell above or below the first in 3 of 78 plain overlayers, and in 33 of 76 rebuilt layers. Those 33 differed by a median 3% of the mean reaction energy (0.04 eV), and four by over 10%. On the same structures and one k-point, VASP differed from our DFT code by a mean 0.7% in both 173 reaction energies (0.01 eV) and 100 removal energies (0.03 eV).", "lowest_structure_in_r²SCAN+rVV10": "The added atoms lie on the surface, and break none of its back bonds.", "reaction_energies_eV (negative is downhill)": [{"reaction": "1/2 Br₂(g) → Br(surface)", "mean_from_the_starting_surface": {"r²SCAN+rVV10": -2.15, "RPBE": -1.62, "rev-vdW-DF2": -1.96}, "methods_on_its_sign": "they agree", "mean_from_4_to_6_in_the_cell": {"r²SCAN+rVV10": -2.1, "RPBE": -1.48, "rev-vdW-DF2": -1.91}}, {"reaction": "Br(g) → Br(surface)", "mean_from_the_starting_surface": {"r²SCAN+rVV10": -3.32, "RPBE": -2.74, "rev-vdW-DF2": -3.2}, "methods_on_its_sign": "they agree"}, {"reaction": "HBr(g) → Br(surface) + 1/2 H₂(g)", "mean_from_the_starting_surface": {"r²SCAN+rVV10": -1.63, "RPBE": -1.15, "rev-vdW-DF2": -1.52}, "methods_on_its_sign": "they agree"}], "taking_off_an_atom": {"about": "The energy to take one atom of the surface into the gas, alone or with ligands from within 5 Å. PET-MAD-S ranked up to 12 unlike atoms that have enough within that reach, mostly with only their own and the nearest others, and DFT relaxed what the easiest of those left behind. That had no further search, so each value is an upper bound on its reaction's energy in this cell. A lone atom was taken from a modified site. Bonds and moves are net changes, since a like atom can drop into the hole. Only these products were tried.", "from_this_surface": [{"leaves_as": "AlBr(g)", "its_unpaired_electrons_in_r²SCAN+rVV10": 0, "energy_eV": {"r²SCAN+rVV10": 2.65, "RPBE": 1.5, "rev-vdW-DF2": 2.08}, "methods_on_the_sign": "they agree", "bonds_cut": {"Al–Al": 7, "Al–Br": 2}, "its_ligands": "It had 1 of its 1 ligand already.", "atoms_tried": 4, "largest_move_of_the_rest_Å": 0.22}, {"leaves_as": "AlBr₃(g)", "its_unpaired_electrons_in_r²SCAN+rVV10": 0, "energy_eV": {"r²SCAN+rVV10": 2.02, "RPBE": 0.51, "rev-vdW-DF2": 1.72}, "methods_on_the_sign": "they agree", "bonds_cut": {"Al–Al": 7, "Al–Br": 4}, "its_ligands": "It had 1 of its 3 ligands, and took 2 from other atoms.", "atoms_tried": 4, "largest_move_of_the_rest_Å": 0.44, "with_the_rest_in_its_lowest_known_form": {"about": "Another calculation reached a lower structure of the remaining atoms, by taking AlBr off the surface with added Br (4 in the cell). Getting there from this one may take several hops, which weren't calculated.", "energy_eV": {"r²SCAN+rVV10": 1.87, "RPBE": 0.37, "rev-vdW-DF2": 1.63}}}], "from_the_starting_surface": [{"leaves_as": "Al(g)", "its_unpaired_electrons_in_r²SCAN+rVV10": 1, "energy_eV": {"r²SCAN+rVV10": 3.92, "RPBE": 3.27, "rev-vdW-DF2": 3.48}, "methods_on_the_sign": "they agree", "bonds_cut": {"Al–Al": 7}, "atoms_tried": 3, "largest_move_of_the_rest_Å": 0.09}]}, "the_modified_layer": {"about": "All in r²SCAN+rVV10, as means over each group. For the surface's own atoms, two numbers are the values before and after the modification. Bonds are judged by distance. A back bond joins two of the starting surface's atoms, other than H and terminal groups, and counts as broken once it's 25% longer or another atom has gone into it. ICOHP (more negative for a stronger covalent bond, and not a bond energy) and the bond order ICOBI come from our DFT code's own, still provisional projection, and compare only between bonds of the same elements. Bader's charges are left out where their basins are in doubt. Löwdin's depend on the projection, and show only trends.", "added_atoms": [{"atoms": "4 Br, bonded to 2 Al", "height_over_those_Å": 2.04, "Bader_charge_e": -0.81, "Löwdin_charge_e": -0.08, "Br–Al": {"length_Å": 2.521, "range_Å": [2.41, 2.63], "ICOHP_eV": -3.72, "ICOBI": 0.53}}, {"atoms": "2 Br, bonded to 1 Al", "height_over_those_Å": 2.32, "Bader_charge_e": -0.78, "Löwdin_charge_e": -0.23, "Br–Al": {"length_Å": 2.319, "ICOHP_eV": -5.97, "ICOBI": 0.82}}], "lowest_and_highest_added_atom_over_the_starting_top_Å": [2.06, 2.38], "mean_distance_to_the_nearest_like_added_atom_Å": {"Br": 3.66}, "the_surface's_atoms": [{"atoms": "6 Al, bonded to 1 Br of the added atoms", "rise_Å": -0.04, "Bader_charge_e": [-0.07, 0.45], "change_of_Löwdin_charge_e": 0.15, "back_bonds_an_atom": {"before": 7.0, "kept": 7.0}, "kept_back_bonds": {"to": "Al", "length_Å": [2.789, 2.782], "ICOHP_eV": [-2.21, -2.09], "ICOBI": [0.37, 0.308]}}, {"atoms": "2 Al, bonded to 2 Br of the added atoms", "rise_Å": 0.13, "Bader_charge_e": [-0.07, 0.67], "change_of_Löwdin_charge_e": 0.25, "back_bonds_an_atom": {"before": 7.0, "kept": 7.0}, "kept_back_bonds": {"to": "Al", "length_Å": [2.789, 2.861], "ICOHP_eV": [-2.21, -1.78], "ICOBI": [0.37, 0.267]}}], "broken_back_bonds_in_the_cell": 0}, "levels_eV": {"work_function_before_and_after": {"r²SCAN+rVV10": [4.18, 5.01], "RPBE": [4.03, 4.82], "rev-vdW-DF2": [4.26, 5.09]}, "its_change": {"r²SCAN+rVV10": 0.83, "RPBE": 0.79, "rev-vdW-DF2": 0.83}}, "other_structures": {"others_that_r²SCAN+rVV10_relaxed_to_within_0.01_to_0.2_eV_a_cell": 1, "some_with_other_sites_or_bonds (which needn't be the next lowest)": [{"r²SCAN+rVV10_energy_above_this_one_eV_a_cell": 0.26, "added_atoms": "3 Br bonded to 1 Al; 3 Br bonded to 2 Al. Broken bonds of the surface's own: 7. New ones: 1."}]}, "structure": {"about": "Relaxed in r²SCAN+rVV10, in Cartesian Å, and without its 40 deepest atoms.", "cell": [[11.281, 0.0, 0.0], [0.0, 7.977, 0.0], [0.0, 0.0, 29.0]], "added": ["Br 0.01 0.01 14.19", "Br 5.65 4.00 14.19", "Br 7.43 7.97 13.88", "Br 1.78 3.99 13.88", "Br 9.50 3.99 13.88", "Br 3.86 7.98 13.88"], "others": ["Al 5.64 0.00 11.94", "Al 0.00 3.99 11.94", "Al 0.00 7.98 11.87", "Al 5.64 3.99 11.87", "Al 8.52 7.98 11.73", "Al 2.88 3.99 11.73", "Al 8.41 3.99 11.73", "Al 2.77 7.98 11.73", "Al 7.03 5.99 10.49", "Al 1.39 5.97 10.49", "Al 1.39 2.01 10.49", "Al 7.03 1.98 10.49", "Al 9.89 2.00 10.49", "Al 4.25 5.99 10.49", "Al 9.89 5.97 10.49", "Al 4.25 1.98 10.49", "Al 5.64 3.99 9.02", "Al 0.00 0.00 9.02", "Al 0.00 3.99 8.99", "Al 5.64 0.00 8.99", "Al 8.45 0.00 8.97", "Al 2.81 3.99 8.97", "Al 8.48 3.99 8.97", "Al 2.84 7.98 8.97"]}, "run_times": ["r²SCAN+rVV10 relaxation of the starting surface in our DFT code, with other functionals' single points (64 atoms): 290 s on 16 vCPUs (AMD EPYC).", "r²SCAN+rVV10 relaxations of a gas in our DFT code, with other functionals' single points, 7 runs (1 to 4 atoms): 29 to 1,029 s each on 8 vCPUs (AMD EPYC, AMD EPYC 9755).", "relaxations with the treatment undone, on the learned potential PET-MAD-S (1.6): 28 s on 32 vCPUs (AMD EPYC 9755).", "r²SCAN+rVV10 relaxations of the surfaces that products leave behind, in our DFT code, with other functionals' single points, 2 runs (63 to 68 atoms): 539 to 1,962 s each on 32 vCPUs (AMD EPYC, Intel Xeon).", "basin hopping on the learned potentials PET-MAD-XS and PET-MAD-S (1.6), 2 runs (70 atoms): 899 to 922 s each on 16 vCPUs (AMD EPYC).", "random changes to structures, with no calculation: 5 s on 4 vCPUs (Intel Xeon).", "relaxations with a learned potential, and not DFT, 3 runs (70 atoms): 1 to 20 s each on one shared H100.", "r²SCAN+rVV10 relaxations of a coverage's candidates in our DFT code, with other functionals' single points (70 atoms): 2,352 s on 32 vCPUs (Intel Xeon)."]}